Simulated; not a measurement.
{"formula": "SrCaMnTe3", "space_group": "Cmcm", "property": "relaxed structure and formation energy", "method": {"name": "r²SCAN+rVV10", "program": "dft", "known_error": "On compounds with a large volume per atom in our tests, it missed measured formation enthalpies by 0.06 eV per atom and volumes by 1.7% on average. Its competing phases and elements may have used any of our builds. Put on one zero, their energies agreed within 0.13 meV per atom in nine of ten, but about one magnetic run in fifty ended in another state."}, "notes": ["A learned potential took the relaxation's first steps, and DFT finished it. No distortion of lower symmetry was looked for, except any that an order of spins or orbitals brings, so the crystal may be unstable against one.", "The values with spin–orbit coupling rest on a further run, with no atom moved and the spins started along c. All the others leave it out.", "The hull is built from a list of measured and predicted phases of these elements, in the same method. Most of those were relaxed by a learned potential and then loosely by DFT, which in a few left the potential's cell as it was.", "In our tests the cohesive energies of 22 transition metals missed by 0.4 eV per atom on average, and a compound carries its elements' errors in proportion.", "A label such as Te1 counts that element's sites, in the structure's order.", "Our list of phases has no other structure of this formula, so none was compared.", "Its gap is called direct or indirect in the zone of the magnetic cell, which is twice as large as the crystal's primitive cell and folds its bands.", "Without a U, the gap in r²SCAN+rVV10 of a compound with moments on an open d shell can be several times too narrow.", "With spin–orbit coupling a gap in r²SCAN+rVV10 is usually too narrow, so it needn't be nearer the real one than the gap without.", "r²SCAN+rVV10 can choose the wrong magnetic order, or give one to a crystal that really has none."], "caution": "Some of these results are doubtful; see the notes after them.", "structure": {"cell": {"a": 4.447, "b": 14.626, "c": 11.74}, "sites": [["Sr", "4c", 0, 0.2426, 0.25], ["Ca", "4a", 0, 0, 0], ["Mn", "4c", 0, 0.528, 0.25], ["Te", "4c", 0, 0.9175, 0.25], ["Te", "8f", 0, 0.3572, 0.5706]], "relaxed_in": "r²SCAN+rVV10", "before_relaxation": {"source": "a calculated one from the Open Quantum Materials Database", "space_group": "Cmcm", "cell": {"a": 4.46, "b": 14.682, "c": 11.822}, "sites": [["Sr", "4c", 0, 0.2438, 0.25], ["Ca", "4a", 0, 0, 0], ["Mn", "4c", 0, 0.5316, 0.25], ["Te", "4c", 0, 0.9197, 0.25], ["Te", "8f", 0, 0.3561, 0.5707]]}}, "values": {"formation_energy_eV_per_atom": -1.468, "energy_above_hull_meV_per_atom": 44, "cohesive_energy_eV_per_atom": 3.99, "band_gap_eV": 1.67, "gap_is_direct": false, "least_direct_gap_eV": 1.8, "density_g_per_cm3": 4.92, "volume_Å3_per_atom": 31.81, "magnetic_order": "antiferromagnetic", "kind_of_order_is_decided_in_this_method": true, "net_moment_μB_per_formula_unit": 0.0, "formation_energy_with_spin_orbit_eV_per_atom": -1.459, "band_gap_with_spin_orbit_eV": 1.48, "dimensions_of_bonding": 3, "is_polar": false, "nearest_neighbours_Å": {"Mn–Te": 2.69, "Ca–Te": 3.16, "Sr–Te": 3.39}, "neighbours": {"Sr": "8 Te (6 at 3.39 and 2 at 4.12 Å) and 2 Mn at 3.85 Å [1 more Te at 4.76 Å]", "Ca": "6 Te (4 at 3.16 and 2 at 3.17 Å) [CaTe₆ octahedron]", "Mn": "4 Te (2 at 2.69 and 2 at 2.75 Å) [MnTe₄ tetrahedron, angles 103 to 112°]", "Te1": "2 Mn at 2.75 Å (108° apart), 2 Ca at 3.17 Å and 2 Sr at 3.39 Å", "Te2": "1 Mn at 2.69 Å, 2 Ca at 3.16 Å and 3 Sr (2 at 3.39 and 1 at 4.12 Å)"}, "shortest_distances_of_other_pairs_Å": {"Ca–Mn": 3.7}, "lowest_mixture_of_other_formulas": [{"formula": "CaTe", "space_group": "Fm-3m", "share_of_atoms": 0.333, "formation_energy_eV_per_atom": -1.927, "structure_is_from": "the Materials Project"}, {"formula": "MnTe", "space_group": "P4/nmm", "share_of_atoms": 0.333, "formation_energy_eV_per_atom": -0.568, "structure_is_from": "our own calculations"}, {"formula": "SrTe", "space_group": "Fm-3m", "share_of_atoms": 0.333, "formation_energy_eV_per_atom": -2.04, "structure_is_from": "the Materials Project"}], "energy_above_that_mixture_meV_per_atom": 44}, "notes_on_the_results": {"notes": ["In a separate calculation of its elastic constants at 0 K, a strain lowered the structure's energy, so it came out mechanically unstable. These values are for it undistorted.", "Through its 8 Te, Sr shares faces with 2 Sr, edges with 4 Sr, 6 Ca and 3 Mn, and corners with 4 Ca and 4 Mn. Through its 6 Te, Ca shares edges with 6 Sr, 2 Ca and 4 Mn, and corners with 4 Sr and 2 Ca (Ca–Te–Ca 135°). Through its 4 Te, Mn shares edges with 3 Sr and 4 Ca, and corners with 4 Sr and 2 Mn (Mn–Te–Mn 108°).", "The formation energy is relative to fcc Sr (ferromagnetic in r²SCAN+rVV10, unlike the real metal; the moments lower that metal by about 8 meV per Sr atom), fcc Ca, antiferromagnetic δ-Mn (lower in r²SCAN+rVV10 than its usual form) and trigonal Te.", "The MnTe in the mixture lies 12 meV per atom below its usual form, which is in space group P6_3/mmc (COD 1537607).", "Its band edges weren't searched for again with spin–orbit coupling, so its gap with that may be too wide."]}, "run_times": {"relaxation_and_ground_state": ["The learned potential PET-OMat, first guess at the structure, which DFT may not use (12 atoms): 11 s on 4 vCPUs (Intel Xeon).", "r²SCAN+rVV10 single point, 8 runs (spin-polarised): from 18 s (12 atoms, 24 k-points) to 30 s (12 atoms, 48 k-points, light settings) on 4 vCPUs (AMD EPYC), summing to 3.3 min.", "r²SCAN+rVV10 single point, 7 runs (spin-polarised): from 11 s (24 atoms, 12 k-points, light settings) to 54 s (24 atoms, 60 k-points) on 16 vCPUs (AMD EPYC), summing to 2.2 min.", "r²SCAN+rVV10 relaxation, 2 runs (spin-polarised, 5 steps): 14 s (12 atoms, 24 k-points) and 26 s (24 atoms, 12 k-points) on 16 vCPUs (AMD EPYC).", "r²SCAN+rVV10 single point with band energies, 4 runs (24 atoms, spin-polarised): from 24 s (8 k-points, bands at 13 k-points) to 1.8 min (60 k-points, bands at 69 k-points) on 16 vCPUs (AMD EPYC), summing to 4.5 min.", "r²SCAN+rVV10+SOC single point with band energies (24 atoms, 8 k-points, bands at 13 k-points): 7.1 min on 16 vCPUs (AMD EPYC).", "Together these used 4.1 vCPU-hours."]}}